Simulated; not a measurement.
{"formula": "Ba3SmRu2O9", "space_group": "P6_3/mmc", "property": "a calculation that gave no result", "of": {"calculation": "the phonons' Boltzmann equation", "settings": {"functional": "r2SCAN", "temperature": 300, "grain": 100}}, "method": {"name": "the phonons' Boltzmann equation, for the crystal as relaxed in r²SCAN", "program": "our DFT code"}, "notes": ["The remaining notes are on the crystal's structure and ground state.", "Sm is calculated as trivalent, with its 4f electrons held in the core, so their moment and levels are left out. Its PAW file is pslibrary's, regenerated with an added f projector that was set by agreement with VASP.", "Sm's empty 4f level may really lie below the conduction band, and narrow the gap.", "r²SCAN can choose the wrong magnetic order, or give one to a crystal that really has none."], "caution": "The crystal's structure or ground state is in some doubt; see the notes after the results.", "structure": {"cell": {"a": 5.942, "c": 14.7}, "sites": [["Ba", "2b", 0, 0, 0.25], ["Ba", "4f", "1/3", "2/3", 0.1032], ["Sm", "2a", 0, 0, 0], ["Ru", "4f", "1/3", "2/3", 0.6632], ["O", "6h", 0.5108, 0.0216, 0.25], ["O", "12k", 0.1771, 0.3542, 0.5917]], "relaxed_in": "r²SCAN", "starting_structure": "a measured one from the Crystallography Open Database"}, "ground_state": {"method": "r²SCAN", "program": "our DFT code", "energy_above_hull_meV_per_atom": 0, "magnetic_order_without_4f_moments": "antiferromagnetic"}, "notes_on_the_results": {"notes": ["The conductivity isn't settled, since in 1 of the first 2 pairs of displaced supercells the electrons settled with other magnetic moments than the crystal's at rest.", "The remaining notes are on the crystal's structure and ground state.", "Without a U, the gap in r²SCAN of a compound with moments on an open d shell can be several times too narrow.", "The ground state leaves out spin–orbit coupling, which is strong on Ru, and can change or remove the moments, and with them the order and any gap."]}, "run_times": {"this_calculation": ["Drawing of randomly displaced supercells: 3 s on 4 vCPUs (AMD EPYC).", "Our DFT code, r²SCAN single point, 4 runs (spin-polarised): from 1.8 min to 3.2 min (both of those: 180 atoms, 4 k-points) on 16 vCPUs (AMD EPYC), summing to 9.5 min.", "Together these used 2.5 vCPU-hours."]}}